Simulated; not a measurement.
{"series": "A molecule breaks one of its bonds on a bare surface (the etchant: PF₃)", "what_changes": "the surface and its site", "about": "These values are gathered from the members' own records, and the series may have further members that aren't given here. A pair of members is compared in the methods that have both. The methods disagree on it if two put it in opposite orders, each by more than any stated margin, and it's otherwise too close to tell if one is within that margin. Signs are counted likewise. A percentage is null where the mean size is within the margin. Agreement between methods doesn't show that they're right.", "quantities": [{"quantity": "the barrier from the lowest earlier minimum on the surface to the saddle, in eV"}, {"quantity": "the largest rise on the whole way from the reactants to the products, any desorption included, in eV"}, {"quantity": "the saddle's energy from the gas, in eV", "methods_and_checks": ["Plane-wave PAW DFT on slabs in the DFT code, with no zero-point terms. A learned potential proposed the structures, r²SCAN+rVV10 converged them, and any other method is a single point on those. This sort of step hasn't been checked against measurements. Where 17 saddles from the same search were set against experiments, mostly for small molecules on silicon and metals, r²SCAN+rVV10's energy from the gas was off by 0.38 eV on average (70% of their mean size), and too low in 16. RPBE has no dispersion term, so can put a state that dispersion binds, as it does a large adsorbed molecule, far too high. The methods' agreement is therefore also counted without it."], "members": [{"member": "bare 4H-SiC(11-20)", "note": "A path with no barrier was found."}, {"member": "bare GaP(110)", "r²SCAN+rVV10": 0.02, "HSE06-D3(BJ)": 0.05, "rev-vdW-DF2": 0.12, "RPBE": 0.82, "ωB97M-V": 0.25}, {"member": "bare InP(110)", "note": "Its own record lists a doubt. Its saddle is very loose, or another motion's.", "r²SCAN+rVV10": 0.02, "HSE06-D3(BJ)": 0.05, "rev-vdW-DF2": 0.1, "RPBE": 0.68, "ωB97M-V": 0.19}, {"member": "bare NiO(100)", "note": "Its own record lists a doubt. Its path leads to F (on 1 Ni) + PF₂ (on 1 O), which frees POF₂, in a form 0.51 eV above the lowest product found in r²SCAN+rVV10. The barrier to that one wasn't calculated.", "r²SCAN+rVV10": 0.03, "HSE06-D3(BJ)": 0.2, "rev-vdW-DF2": 0.05, "RPBE": 0.84, "ωB97M-V": 0.19}, {"member": "bare Si(111), with adatoms and rest atoms (2×2)", "note": "Its own record lists a doubt.", "r²SCAN+rVV10": 0.6, "HSE06-D3(BJ)": 0.59, "rev-vdW-DF2": 0.53, "RPBE": 1.04}, {"member": "bare amorphous HfO₂", "note": "Its own record lists a doubt. Its path leads to F (on 1 Hf) + PF₂ (on 1 O), in a form 0.90 eV above the lowest product found in r²SCAN+rVV10. The barrier to that one wasn't calculated.", "r²SCAN+rVV10": -0.76, "HSE06-D3(BJ)": -0.64, "rev-vdW-DF2": -0.53, "RPBE": 0.32, "ωB97M-V": -0.73}, {"member": "bare anatase TiO₂(001)", "note": "Its own record lists a doubt. Its path starts from an adduct with the surface, whose forming wasn't followed. Its path leads to F (on 1 Ti) + PF₂ (on 1 O and 1 Ti), in a form 0.76 eV above the lowest product found in r²SCAN+rVV10. The barrier to that one wasn't calculated.", "r²SCAN+rVV10": -2.14, "HSE06-D3(BJ)": -2.12, "rev-vdW-DF2": -1.77, "RPBE": -0.83, "ωB97M-V": -2.04}, {"member": "bare monoclinic HfO₂(-111)", "note": "Its own record lists a doubt. Its path starts from an adduct with the surface, whose forming wasn't followed. Its path leads to F (on 1 Hf) + PF₂ (on 2 Hf and 1 O), in a form 1.01 eV above the lowest product found in r²SCAN+rVV10. The barrier to that one wasn't calculated.", "r²SCAN+rVV10": -1.42, "HSE06-D3(BJ)": -1.33, "rev-vdW-DF2": -1.09, "RPBE": -0.01, "ωB97M-V": -1.39}, {"member": "bare monoclinic HfO₂(001)", "r²SCAN+rVV10": -0.83, "HSE06-D3(BJ)": -0.71, "rev-vdW-DF2": -0.59, "RPBE": 0.3, "ωB97M-V": -0.77}, {"member": "bare monoclinic ZrO₂(001)", "r²SCAN+rVV10": -0.78, "HSE06-D3(BJ)": -0.7, "rev-vdW-DF2": -0.55, "RPBE": 0.33, "ωB97M-V": -0.73}, {"member": "bare rutile TiO₂(110)", "note": "Its own record lists a doubt.", "r²SCAN+rVV10": 0.26, "HSE06-D3(BJ)": 0.34, "rev-vdW-DF2": 0.34, "RPBE": 1.18, "ωB97M-V": 0.35}, {"member": "bare tetragonal SrTiO₃(001), SrO-ended", "note": "Its own record lists a doubt. Its saddle is very loose, or another motion's. Its path starts from an adduct with the surface, whose forming wasn't followed.", "r²SCAN+rVV10": -2.77, "HSE06-D3(BJ)": -2.84, "rev-vdW-DF2": -2.6, "RPBE": -2.36, "ωB97M-V": -2.76}, {"member": "bare tetragonal SrTiO₃(001), TiO₂-ended", "note": "Its own record lists a doubt.", "r²SCAN+rVV10": -0.63, "HSE06-D3(BJ)": -0.64, "rev-vdW-DF2": -0.44, "RPBE": 0.41, "ωB97M-V": -0.62}, {"member": "bare zinc-blende ZnS(110)", "note": "At the saddle S56–P61 is 2.59 Å and the angle S56–P61–F62 is 74°, so S56 comes from the side, and not from behind the bond. ", "r²SCAN+rVV10": 1.05, "HSE06-D3(BJ)": 1.14, "rev-vdW-DF2": 1.04, "RPBE": 1.52, "ωB97M-V": 1.25}], "agreement": {"margin": 0.03, "all methods but RPBE": {"on_each_member's_sign": {"agree": 10, "disagree": 0, "too_close_to_tell": 3}, "on_each_pair's_order": {"agree": 72, "disagree": 2, "too_close_to_tell": 4}}, "all methods": {"on_each_member's_sign": {"agree": 5, "disagree": 4, "too_close_to_tell": 4}, "on_each_pair's_order": {"agree": 70, "disagree": 3, "too_close_to_tell": 5}}, "HSE06-D3(BJ) against r²SCAN+rVV10": {"on_each_member's_sign": {"agree": 10, "disagree": 0, "too_close_to_tell": 3}, "on_each_pair's_order": {"agree": 72, "disagree": 0, "too_close_to_tell": 6}, "mean_difference": 0.0569, "mean_absolute_difference_as_percent_of_the_mean_size": 8.1, "mean_absolute_difference_in_changes_between_members_as_percent_of_their_mean_size": 6.2}, "rev-vdW-DF2 against r²SCAN+rVV10": {"on_each_member's_sign": {"agree": 10, "disagree": 0, "too_close_to_tell": 3}, "on_each_pair's_order": {"agree": 74, "disagree": 0, "too_close_to_tell": 4}, "mean_difference": 0.151, "mean_absolute_difference_as_percent_of_the_mean_size": 18.7, "mean_absolute_difference_in_changes_between_members_as_percent_of_their_mean_size": 12.5}, "ωB97M-V against r²SCAN+rVV10": {"on_each_member's_sign": {"agree": 9, "disagree": 0, "too_close_to_tell": 3}, "on_each_pair's_order": {"agree": 62, "disagree": 0, "too_close_to_tell": 4}, "mean_difference": 0.095, "mean_absolute_difference_as_percent_of_the_mean_size": 10.6, "mean_absolute_difference_in_changes_between_members_as_percent_of_their_mean_size": 7.4}, "RPBE against r²SCAN+rVV10": {"on_each_member's_sign": {"agree": 5, "disagree": 4, "too_close_to_tell": 4}, "on_each_pair's_order": {"agree": 71, "disagree": 1, "too_close_to_tell": 6}, "mean_difference": 0.892, "mean_absolute_difference_as_percent_of_the_mean_size": 102.5, "mean_absolute_difference_in_changes_between_members_as_percent_of_their_mean_size": 31.3}}}, {"quantity": "the adsorption energy, in eV", "methods_and_checks": ["Plane-wave PAW DFT on slabs in the DFT code, with no zero-point terms. A learned potential proposed the structures, r²SCAN+rVV10 converged them, and any other method is a single point on those. This sort of step hasn't been checked against measurements. Where 17 saddles from the same search were set against experiments, mostly for small molecules on silicon and metals, r²SCAN+rVV10's energy from the gas was off by 0.38 eV on average (70% of their mean size), and too low in 16. RPBE has no dispersion term, so can put a state that dispersion binds, as it does a large adsorbed molecule, far too high. The methods' agreement is therefore also counted without it."], "members": [{"member": "bare 4H-SiC(11-20)", "r²SCAN+rVV10": -0.85, "HSE06-D3(BJ)": -0.9, "rev-vdW-DF2": -0.6, "RPBE": -0.04, "ωB97M-V": -0.7}, {"member": "bare GaP(110)", "r²SCAN+rVV10": -0.57, "HSE06-D3(BJ)": -0.59, "rev-vdW-DF2": -0.35, "RPBE": 0.14, "ωB97M-V": -0.45}, {"member": "bare InP(110)", "note": "Its own record lists a doubt.", "r²SCAN+rVV10": -0.48, "HSE06-D3(BJ)": -0.51, "rev-vdW-DF2": -0.31, "RPBE": 0.11, "ωB97M-V": -0.41}, {"member": "bare Si(111), with adatoms and rest atoms (2×2)", "note": "Its own record lists a doubt.", "r²SCAN+rVV10": -0.35, "HSE06-D3(BJ)": -0.42, "rev-vdW-DF2": -0.31, "RPBE": 0.09}, {"member": "bare amorphous HfO₂", "note": "Its own record lists a doubt.", "r²SCAN+rVV10": -0.87, "HSE06-D3(BJ)": -0.81, "rev-vdW-DF2": -0.69, "RPBE": -0.03, "ωB97M-V": -0.87}, {"member": "bare anatase TiO₂(001)", "note": "Its own record lists a doubt. Its path starts from an adduct with the surface, whose forming wasn't followed.", "r²SCAN+rVV10": -0.56, "HSE06-D3(BJ)": -0.49, "rev-vdW-DF2": -0.36, "RPBE": 0.33, "ωB97M-V": -0.56}, {"member": "bare monoclinic HfO₂(-111)", "note": "Its own record lists a doubt. Its path starts from an adduct with the surface, whose forming wasn't followed. The gas can also bind as an adduct, at -1.49 eV in r²SCAN+rVV10.", "r²SCAN+rVV10": -0.69}, {"member": "bare monoclinic HfO₂(001)", "r²SCAN+rVV10": -0.87, "HSE06-D3(BJ)": -0.76, "rev-vdW-DF2": -0.65, "RPBE": 0.15, "ωB97M-V": -0.84}, {"member": "bare monoclinic ZrO₂(001)", "r²SCAN+rVV10": -0.82, "HSE06-D3(BJ)": -0.75, "rev-vdW-DF2": -0.63, "RPBE": 0.17, "ωB97M-V": -0.81}, {"member": "bare rutile TiO₂(110)", "note": "Its own record lists a doubt.", "r²SCAN+rVV10": -0.66, "HSE06-D3(BJ)": -0.61, "rev-vdW-DF2": -0.48, "RPBE": 0.28, "ωB97M-V": -0.68}, {"member": "bare tetragonal SrTiO₃(001), TiO₂-ended", "note": "Its own record lists a doubt.", "r²SCAN+rVV10": -0.74, "HSE06-D3(BJ)": -0.84, "rev-vdW-DF2": -0.53, "RPBE": 0.02, "ωB97M-V": -0.68}, {"member": "bare zinc-blende ZnS(110)", "r²SCAN+rVV10": -0.55, "HSE06-D3(BJ)": -0.55, "rev-vdW-DF2": -0.35, "RPBE": 0.14, "ωB97M-V": -0.43}], "agreement": {"margin": 0.03, "all methods but RPBE": {"on_each_member's_sign": {"agree": 11, "disagree": 0}, "on_each_pair's_order": {"agree": 37, "disagree": 7, "too_close_to_tell": 11}}, "all methods": {"on_each_member's_sign": {"agree": 1, "disagree": 8, "too_close_to_tell": 2}, "on_each_pair's_order": {"agree": 22, "disagree": 19, "too_close_to_tell": 14}}, "HSE06-D3(BJ) against r²SCAN+rVV10": {"on_each_member's_sign": {"agree": 11, "disagree": 0}, "on_each_pair's_order": {"agree": 42, "disagree": 2, "too_close_to_tell": 11}, "mean_difference": 0.00818, "mean_absolute_difference_as_percent_of_the_mean_size": 8.6, "mean_absolute_difference_in_changes_between_members_as_percent_of_their_mean_size": 38.6}, "rev-vdW-DF2 against r²SCAN+rVV10": {"on_each_member's_sign": {"agree": 11, "disagree": 0}, "on_each_pair's_order": {"agree": 46, "disagree": 0, "too_close_to_tell": 9}, "mean_difference": 0.187, "mean_absolute_difference_as_percent_of_the_mean_size": 28.1, "mean_absolute_difference_in_changes_between_members_as_percent_of_their_mean_size": 25.0}, "ωB97M-V against r²SCAN+rVV10": {"on_each_member's_sign": {"agree": 10, "disagree": 0}, "on_each_pair's_order": {"agree": 33, "disagree": 0, "too_close_to_tell": 12}, "mean_difference": 0.054, "mean_absolute_difference_as_percent_of_the_mean_size": 8.3, "mean_absolute_difference_in_changes_between_members_as_percent_of_their_mean_size": 39.6}, "RPBE against r²SCAN+rVV10": {"on_each_member's_sign": {"agree": 1, "disagree": 8, "too_close_to_tell": 2}, "on_each_pair's_order": {"agree": 26, "disagree": 14, "too_close_to_tell": 15}, "mean_difference": 0.789, "mean_absolute_difference_as_percent_of_the_mean_size": 118.6, "mean_absolute_difference_in_changes_between_members_as_percent_of_their_mean_size": 99.0}}}, {"quantity": "the reaction energy, in eV", "methods_and_checks": ["Plane-wave PAW DFT on slabs in the DFT code, with no zero-point terms. A learned potential proposed the structures, r²SCAN+rVV10 converged them, and any other method is a single point on those. This sort of step hasn't been checked against measurements. Where 17 saddles from the same search were set against experiments, mostly for small molecules on silicon and metals, r²SCAN+rVV10's energy from the gas was off by 0.38 eV on average (70% of their mean size), and too low in 16. RPBE has no dispersion term, so can put a state that dispersion binds, as it does a large adsorbed molecule, far too high. The methods' agreement is therefore also counted without it. A member's note names its product. In a plain one just one of the gas's bonds has parted, no halogen has taken the site of one of the surface's anions, and no two of those have bonded. A product that has reacted further can lie far lower, and so doesn't compare with plain ones."], "members": [{"member": "bare 4H-SiC(11-20)", "note": "Its path ends as F (on 1 Si) + PF₂ (on 1 C). It's to the lowest product found, which is at another bond or site than the path. The path's own is -2.67 eV in r²SCAN+rVV10. The lowest product found with no other bond of the gas parted is F (on 1 Si) + PF₂ (on 1 C and 2 Si).", "r²SCAN+rVV10": -3.45, "HSE06-D3(BJ)": -3.54, "rev-vdW-DF2": -3.1, "RPBE": -2.37, "ωB97M-V": -3.29}, {"member": "bare GaP(110)", "note": "Its path ends as F (on 1 Ga) + PF₂ (on 1 P). It's to the lowest product found, which is at another bond or site than the path. The path's own is -0.38 eV in r²SCAN+rVV10. The lowest product found with no other bond of the gas parted is another form of F (on 1 Ga) + PF₂ (on 1 P).", "r²SCAN+rVV10": -0.58, "HSE06-D3(BJ)": -0.61, "rev-vdW-DF2": -0.45, "RPBE": 0.12, "ωB97M-V": -0.44}, {"member": "bare InP(110)", "note": "Its own record lists a doubt. Its path ends as F (on 1 In) + PF₂ (on 1 P). It's to the lowest product found, which is at another bond or site than the path. The path's own is -0.23 eV in r²SCAN+rVV10. The lowest product found with no other bond of the gas parted is another form of F (on 1 In) + PF₂ (on 1 P).", "r²SCAN+rVV10": -0.34, "HSE06-D3(BJ)": -0.34, "rev-vdW-DF2": -0.24, "RPBE": 0.25, "ωB97M-V": -0.24}, {"member": "bare NiO(100)", "note": "Its own record lists a doubt. Its path ends as F (on 1 Ni) + PF₂ (on 1 O), which forms POF₂, where the POF₂ is held as an anion, with a Bader charge of -0.8. It's to the lowest product found, which is at another bond or site than the path. The path's own is -0.03 eV in r²SCAN+rVV10. The lowest product also has O49–Ni65, Ni65–O81 and Ni65–O93 parted, which its energy includes. The lowest product found with no other bond of the gas parted is F (on 2 Ni) + PF₂ (on 1 Ni and 1 O).", "r²SCAN+rVV10": -0.54, "HSE06-D3(BJ)": -0.2, "rev-vdW-DF2": -0.73, "RPBE": 0.11, "ωB97M-V": 0.11}, {"member": "bare Si(111), with adatoms and rest atoms (2×2)", "note": "Its own record lists a doubt. Its path ends as F (on 1 Si) + PF₂ (on 1 Si), with the surface's Si49–Si73 and Si65–Si73 parted, and Si72–Si73 formed. It's to the lowest product found, which is at another bond or site than the path. The path's own is -1.82 eV in r²SCAN+rVV10. The lowest product found with no other bond of the gas parted is F (on 1 Si) + PF₂ (on 1 Si).", "r²SCAN+rVV10": -2.08, "HSE06-D3(BJ)": -2.19, "rev-vdW-DF2": -1.89, "RPBE": -1.49}, {"member": "bare amorphous HfO₂", "note": "Its own record lists a doubt. Its path ends as F (on 1 Hf) + PF₂ (on 1 O). It's to the lowest product found, which is at another bond or site than the path. The path's own is -2.16 eV in r²SCAN+rVV10. The lowest product found with no other bond of the gas parted is F (on 1 Hf) + PF₂ (on 1 Hf and 1 O).", "r²SCAN+rVV10": -3.06, "HSE06-D3(BJ)": -3.01, "rev-vdW-DF2": -2.67, "RPBE": -1.69, "ωB97M-V": -3.11}, {"member": "bare anatase TiO₂(001)", "note": "Its own record lists a doubt. Its path starts from an adduct with the surface, whose forming wasn't followed. Its path ends as F (on 1 Ti) + PF₂ (on 1 O and 1 Ti). It's to the lowest product found, which is at another bond or site than the path. The path's own is -2.16 eV in r²SCAN+rVV10. The lowest product also has Ti92–O102 and Ti94–O104 parted, which its energy includes. The lowest product found with no other bond of the gas parted is another form of F (on 1 Ti) + PF₂ (on 1 O and 1 Ti).", "r²SCAN+rVV10": -2.93, "HSE06-D3(BJ)": -3.25, "rev-vdW-DF2": -2.5, "RPBE": -2.11, "ωB97M-V": -2.85}, {"member": "bare monoclinic HfO₂(-111)", "note": "Its own record lists a doubt. Its path starts from an adduct with the surface, whose forming wasn't followed. Its path ends as F (on 1 Hf) + PF₂ (on 2 Hf and 1 O). It's to the lowest product found, which is at another bond or site than the path. The path's own is -1.49 eV in r²SCAN+rVV10. The lowest product found with no other bond of the gas parted is F (on 2 Hf) + PF₂ (on 1 Hf and 1 O).", "r²SCAN+rVV10": -2.5, "HSE06-D3(BJ)": -2.37, "rev-vdW-DF2": -2.11, "RPBE": -1.12, "ωB97M-V": -2.57}, {"member": "bare monoclinic HfO₂(001)", "note": "Its path ends as F (on 2 Hf) + PF₂ (on 1 Hf and 1 O), with the surface's Hf82–O90 parted. It's to the lowest product found, which is at another bond or site than the path. The path's own is -3.26 eV in r²SCAN+rVV10. The lowest product also has Hf87–O92 formed, and Hf85–O92 parted, which its energy includes. r²SCAN+rVV10 chose that product, and in RPBE the record's other one is lower. The lowest product found with no other bond of the gas parted is another form of F (on 2 Hf) + PF₂ (on 1 Hf and 1 O).", "r²SCAN+rVV10": -3.42, "HSE06-D3(BJ)": -3.36, "rev-vdW-DF2": -2.89, "RPBE": -1.83, "ωB97M-V": -3.43}, {"member": "bare monoclinic ZrO₂(001)", "note": "Its path ends as F (on 2 Zr) + PF₂ (on 1 O and 1 Zr), with the surface's Zr82–O90 parted. It's to the lowest product found, which is at another bond or site than the path. The path's own is -3.16 eV in r²SCAN+rVV10. The lowest product also has O68–Zr85 and Zr82–O93 formed, and Zr81–O93 parted, which its energy includes. r²SCAN+rVV10 chose that product, and in RPBE the record's other one is lower. The lowest product found with no other bond of the gas parted is another form of F (on 2 Zr) + PF₂ (on 1 O and 1 Zr).", "r²SCAN+rVV10": -3.34, "HSE06-D3(BJ)": -3.33, "rev-vdW-DF2": -2.88, "RPBE": -1.71, "ωB97M-V": -3.46}, {"member": "bare rutile TiO₂(110)", "note": "Its own record lists a doubt. Its path ends as F (on 1 Ti) + PF₂ (on 1 O and 1 Ti).", "r²SCAN+rVV10": -1.72, "HSE06-D3(BJ)": -1.7, "rev-vdW-DF2": -1.46, "RPBE": -0.54, "ωB97M-V": -1.77}, {"member": "bare tetragonal SrTiO₃(001), SrO-ended", "note": "Its own record lists a doubt. Its path starts from an adduct with the surface, whose forming wasn't followed. Its path ends as F (on 3 Sr and 1 Ti) + PF₂ (on 1 O and 2 Sr), with the surface's Ti57–O89, Sr81–O89 and Sr86–O89 parted, where F98 has taken O89's site. That has reacted further, for -3.11 eV in r²SCAN+rVV10, and the value is to the lowest product found that hasn't. The lowest product also has Ti57–O89 and Sr86–O89 parted, which its energy includes. The lowest product found with no other bond of the gas parted, no halogen in an anion's site and no new bond between anions is F (on 2 Sr) + PF₂ (on 1 O and 2 Sr). DFT also met a lower product, in which F98 has taken O89's site, for a reaction energy of -3.20 eV in r²SCAN+rVV10.", "r²SCAN+rVV10": -2.5, "HSE06-D3(BJ)": -2.65, "rev-vdW-DF2": -2.38, "RPBE": -2.22, "ωB97M-V": -2.43}, {"member": "bare tetragonal SrTiO₃(001), TiO₂-ended", "note": "Its own record lists a doubt. Its path ends as F (on 1 Ti) + PF₂ (on 1 O and 1 Ti).", "r²SCAN+rVV10": -2.17, "HSE06-D3(BJ)": -2.25, "rev-vdW-DF2": -1.87, "RPBE": -1.06, "ωB97M-V": -2.25}, {"member": "bare zinc-blende ZnS(110)", "note": "Its path ends as F (on 1 Zn) + PF₂ (on 1 S). It's to the lowest product found. The path's own is +0.62 eV in r²SCAN+rVV10. The lowest product found with no other bond of the gas parted is another form of F (on 1 Zn) + PF₂ (on 1 S).", "r²SCAN+rVV10": 0.6, "HSE06-D3(BJ)": 0.62, "rev-vdW-DF2": 0.63, "RPBE": 1.22, "ωB97M-V": 0.72}], "agreement": {"margin": 0.03, "all methods but RPBE": {"on_each_member's_sign": {"agree": 13, "disagree": 1}, "on_each_pair's_order": {"agree": 83, "disagree": 6, "too_close_to_tell": 2}}, "all methods": {"on_each_member's_sign": {"agree": 11, "disagree": 3}, "on_each_pair's_order": {"agree": 75, "disagree": 14, "too_close_to_tell": 2}}, "HSE06-D3(BJ) against r²SCAN+rVV10": {"on_each_member's_sign": {"agree": 14, "disagree": 0}, "on_each_pair's_order": {"agree": 86, "disagree": 2, "too_close_to_tell": 3}, "mean_difference": -0.0107, "mean_absolute_difference_as_percent_of_the_mean_size": 4.8, "mean_absolute_difference_in_changes_between_members_as_percent_of_their_mean_size": 10.8}, "rev-vdW-DF2 against r²SCAN+rVV10": {"on_each_member's_sign": {"agree": 14, "disagree": 0}, "on_each_pair's_order": {"agree": 86, "disagree": 1, "too_close_to_tell": 4}, "mean_difference": 0.249, "mean_absolute_difference_as_percent_of_the_mean_size": 13.2, "mean_absolute_difference_in_changes_between_members_as_percent_of_their_mean_size": 15.2}, "ωB97M-V against r²SCAN+rVV10": {"on_each_member's_sign": {"agree": 12, "disagree": 1}, "on_each_pair's_order": {"agree": 73, "disagree": 2, "too_close_to_tell": 3}, "mean_difference": 0.0723, "mean_absolute_difference_as_percent_of_the_mean_size": 6.3, "mean_absolute_difference_in_changes_between_members_as_percent_of_their_mean_size": 12.4}, "RPBE against r²SCAN+rVV10": {"on_each_member's_sign": {"agree": 11, "disagree": 3}, "on_each_pair's_order": {"agree": 78, "disagree": 9, "too_close_to_tell": 4}, "mean_difference": 0.971, "mean_absolute_difference_as_percent_of_the_mean_size": 46.5, "mean_absolute_difference_in_changes_between_members_as_percent_of_their_mean_size": 32.9}}}]}